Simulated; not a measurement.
{"formula": "Ca3NiZn2", "space_group": "Pnma", "property": "plasma frequency and Fermi velocity", "method": {"name": "r²SCAN", "program": "The DFT code and BoltzTraP2 26.3.1", "known_error": "In our tests on 28 metals, its plasma frequencies missed the measured ones by 13% in the median and were mostly too high, most of all in the magnets Fe and FeSn, at 1.7 and 2.6 times the measured."}, "notes": ["BoltzTraP2 interpolated the bands from 1116 irreducible k-points. The sums over the Fermi surface are at 300 K, without spin–orbit coupling. The plasma frequency is Drude's, unscreened. All electrons are taken to have one mean free path λ, which isn't calculated. Correlations that make electrons heavier are left out."], "values": {"plasma_frequency_eV": 2.81, "rms_fermi_velocity_1e5_m_per_s": 3.35, "resistivity_times_mean_free_path_1e-16_ohm_m2": 22.9, "lowest_plasma_frequency_eV": 2.25, "highest_plasma_frequency_eV": 3.63, "resistivity_times_mean_free_path_along_best_axis_1e-16_ohm_m2": 15.5, "resistivity_times_mean_free_path_along_worst_axis_1e-16_ohm_m2": 30.5}, "structure": {"cell": {"a": 11.847, "b": 4.164, "c": 12.181}, "sites": [["Ca", "4c", 0.0573, 0.25, 0.1253], ["Ca", "4c", 0.2153, 0.25, 0.7931], ["Ca", "4c", 0.386, 0.25, 0.0523], ["Ni", "4c", 0.1245, 0.25, 0.3668], ["Zn", "4c", 0.294, 0.25, 0.4827], ["Zn", "4c", 0.4675, 0.25, 0.8158]], "relaxed_in": "r²SCAN", "starting_structure": "a calculated one from the Alexandria database"}, "ground_state": {"method": "r²SCAN", "program": "dft", "energy_above_hull_meV_per_atom": 0, "magnetic_order": "none"}, "notes_on_the_results": {"notes": ["The plasma frequency is 3.63 eV along b, 2.33 along c and 2.25 along a, with a root mean square of 2.81. On their own k-mesh, these sums have 0.67 states per eV and atom at the Fermi level.", "The resistivity times λ is 15.5 × 10⁻¹⁶ Ω m² along b, 29.8 along c and 30.5 along a, with a harmonic mean of 22.9."]}, "run_times": {"this_property": ["r²SCAN single point with band energies, 10 runs (24 atoms, 90 k-points): from 15 s (bands at 32 k-points) to 2.1 min (bands at 320 k-points) on 16 vCPUs, summing to 13 min.", "BoltzTraP2, band interpolation and Boltzmann transport, 5 runs (24 atoms): from 2 s (13 bands, 32 irreducible k-points) to 7 s (14 bands, 1,116 irreducible k-points) on 4 vCPUs (Intel Xeon), summing to 19 s.", "Together these used 3.4 vCPU-hours."]}}